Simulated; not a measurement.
{"film": "amorphous Y₂Si₂O₇", "guest": "Ca", "charge": "+2", "method": "Plane-wave PAW DFT in our DFT code, at Γ, in fixed periodic cells with one added atom of the guest. Many starts were proposed by a learned potential, and r²SCAN found every structure here, with a cutoff of 330 eV, coarse grids and a held total spin. Energies are single points at those structures, with a free spin and the program's search for lower electronic states, in r²SCAN, r²SCAN+rVV10 and PBEsol at 570 eV, and in HSE06 and DD-PBE0 at 510 eV. (The cutoffs are smooth, and the program's warnings quote their upper ends, 10% higher.) Another method may prefer another site, spin or path than r²SCAN's. DD-PBE0 is PBE0 with 1/ε∞ of exact exchange, here 0.32. A full shell with a wide gap was tested for a magnetic state only in r²SCAN. There is no spin–orbit coupling, and no thermal or zero-point term. A cell's highest filled and lowest empty Kohn–Sham levels are given where they lie at the guest, shifted for its images, which can put them outside the gap.", "cells": "The film is modelled by 5 periodic cells, with no surface, which were chosen from 8 for a low energy and a wide gap. They were quenched from the melt, with springs to keep hot anions from pairing: 5 by the learned potential NEP89, under 1 GPa, at a median of about 9 K/ps. The learned potential PET-MAD-S 1.6 then annealed each briefly and kept whichever of 210 or more local disturbances lowered it, and r²SCAN+rVV10 relaxed it to zero stress. This record uses 2 of them.", "check_against_measurements": "This film and charge haven't been checked. In the method's main check, which it missed, singly charged ions' barriers in SiO₂ and As₂Se₃ were about a quarter too low. Six looser comparisons were from 56% too low to 31% too high, and four disputed or doubtful measurements were missed by factors of 2 to 9.", "known_errors": "Cells' barriers scatter by a median 21% of their mean. A missed chain leaves a barrier too high, and a missed site too low. Searched twice as hard from another seed, 11 barriers under 2.8 eV moved by a mean of 7% (37% at worst). Higher ones are usually too high: 11 moved by a mean of 12% (39% at worst), mostly downwards. The RPA, at r²SCAN's structures, differed from 113 full shells' barriers by a mean of 4%, and VASP's r²SCAN from 14 barriers by 1%. In cells four times as large, 9 barriers at charge +1 moved by a mean of 1.4%, and 3 other saddles weren't found again. Real films have rarer and deeper traps, and other defects, than a few small cells do.", "film_alone": {"atoms_in_a_cell": {"O": 70, "Si": 20, "Y": 20}, "density_g_per_cm3": 4.04, "r²SCAN_permittivity_at_Γ_as_a_median_of_three_cells": {"static": 10.99, "optical": 3.09}, "gap_at_Γ_eV": {"r²SCAN": 4.9, "r²SCAN+rVV10": 4.79, "PBEsol": 4.26, "HSE06": 6.02, "DD-PBE0": 7.46}}, "definitions": "A cell's barrier is the highest top on the lowest chain of hops found that takes the guest from its lowest site to a site at least 10 Å away, and counts from the lowest site. The search, in r²SCAN, pulled the guest from the low sites in many directions, ran elastic bands between some of them, converged the saddles that mattered, and relaxed to both sides of each. The other methods were run only at the first site and r²SCAN's one or two highest tops, so they can miss their own highest. It's that atom's own barrier, with no field and no other defect. The charge is the whole cell's, and the barrier has no correction for its images. The film's strain energy is that of its atoms as they stand, with the guest taken away, over the untouched film. Its lasting change compares the last site with the first, each emptied and relaxed. Two of the film's atoms count as bonded up to 0.33 Å over their covalent radii's sum, unless both are Si, Ge, B or P and they share two or more N, O or C neighbours. A bond is listed as broken or made only if their distance also changes by over 0.5 Å, and a metal's contacts with metals, Si or Ge aren't listed.", "this_charge's_mean_energy_over_the_stablest_at_mid-gap_eV": {"r²SCAN": 0.0, "HSE06": 0.0}, "methods_spread_percent_of_r²SCAN's": 10, "methods_agree_on_the_cells'_order": true, "rates": {"about": "log₁₀ of the rate a second of such a move, from each method's mean barrier, with an assumed prefactor of 10¹³ a second, no field, and the film and the charge unchanged. An error of 0.2 eV is 1.5 powers of ten at 400 °C.", "100 °C": {"r²SCAN": -39.5, "r²SCAN+rVV10": -39.7, "PBEsol": -34.4, "HSE06": -38.6, "DD-PBE0": -38.7, "r²SCAN's_slowest_and_fastest_cells": [-43.1, -36.0]}, "400 °C": {"r²SCAN": -16.1, "r²SCAN+rVV10": -16.2, "PBEsol": -13.3, "HSE06": -15.6, "DD-PBE0": -15.7, "r²SCAN's_slowest_and_fastest_cells": [-18.1, -14.2]}}, "by_cell": {"cell 1": {"search": "15 paths that a learned potential proposed, 597 pulls (16 of them drawing together atoms of the film that had lost a bond) and 17 bands met 320 sites and 75 converged saddles, in 31,233 force calls, of which the last 7,336 gained little or nothing. It had gone on from a lower site that was found after it first ended.", "r²SCAN": {"lowest_site": {"film's_bonds_changed": {"broken": {"Y–O": 16, "Si–O": 1}, "made": {"Y–O": 11, "Si–O": 1}}, "neighbours_Å": "O 2.27, O 2.30, O 2.38, O 2.50, O 2.74, O 2.77, O 2.77", "guest's_Bader_charge_e": 1.65, "cell's_moment_μB": 0, "film's_strain_energy_eV": 2.55, "atoms_within_3.6_Å_of_the_guest_xyz": "O 1.33 -1.13 -1.45; O -2.09 -0.32 0.91; O 1.79 -0.72 1.39; O -0.02 1.99 -1.52; O 0.32 2.56 0.92; O -0.27 -2.74 0.31; O -0.16 0.36 2.74; Si 0.93 -0.83 2.75; Si -0.55 3.01 -0.39; O -2.07 2.61 0.03; O -2.15 0.18 -2.74; Si 2.15 -0.60 -2.70; O -2.67 -1.98 -1.34; Y -2.31 -2.66 0.73"}, "highest_top": {"distance_from_the_lowest_site_Å": 4.6, "film's_bonds_changed_since_then": {"broken": {"Y–O": 13}, "made": {"Y–O": 13}}, "neighbours_Å": "O 2.15, O 2.24, O 2.45, O 2.50, O 2.57, O 2.81, O 2.98", "guest's_Bader_charge_e": 1.6, "cell's_moment_μB": 0, "film's_strain_energy_eV": 4.03, "atoms_within_3.6_Å_of_the_guest_xyz": "O -0.44 1.78 1.11; O 1.59 -1.06 -1.17; O 1.97 0.70 1.28; O -2.49 0.05 -0.28; O -0.84 -2.06 -1.29; O 0.24 -1.08 2.58; Si 0.99 1.85 1.87; Si 0.80 -2.46 -1.12; O 1.57 2.01 -1.54; Y -0.76 2.86 -0.82; O -1.47 1.40 -2.54; O 0.73 -3.19 0.31; Y -2.63 -0.55 -2.30"}, "hops": [{"top_eV": 4.03, "top_is": "the highest point of a pull or a band, as no saddle converged", "neighbours_at_the_top_Å": "O 2.07, O 2.29, O 2.35, O 2.42, O 2.48, Si 2.56, O 2.63", "next_site_eV": 1.75, "neighbours_there_Å": "O 2.19, O 2.36, O 2.40, O 2.40, O 2.53, O 2.65", "guest_moves_Å": 1.7, "film's_largest_move_Å": 1.8, "lesser_sites_passed": 1}, {"top_eV": 4.15, "top_is": "the highest point of a pull or a band, as no saddle converged", "neighbours_at_the_top_Å": "O 2.15, O 2.24, O 2.45, O 2.50, O 2.57, O 2.81, O 2.98", "next_site_eV": 0.89, "neighbours_there_Å": "O 2.22, O 2.25, O 2.36, O 2.40, O 2.53, O 2.55", "guest_moves_Å": 4.5, "film's_largest_move_Å": 2.1, "lesser_sites_passed": 2}, {"top_eV": 2.92, "neighbours_at_the_top_Å": "O 2.23, O 2.25, O 2.27, O 2.29, O 2.37, O 2.89", "next_site_eV": 2.67, "neighbours_there_Å": "O 2.18, O 2.22, O 2.23, O 2.33, O 2.37, O 2.38", "guest_moves_Å": 3.5, "film's_largest_move_Å": 1.0, "lesser_sites_passed": 1}, {"top_eV": 3.43, "top_is": "the highest point of a pull or a band, as no saddle converged", "neighbours_at_the_top_Å": "O 2.14, O 2.19, O 2.33, O 2.55, O 2.61, O 2.80, O 2.81", "next_site_eV": 1.86, "neighbours_there_Å": "O 2.22, O 2.27, O 2.44, O 2.46, O 2.60, O 2.69, O 2.75, O 2.83", "guest_moves_Å": 3.0, "film's_largest_move_Å": 1.2}], "film's_bonds_changed_at_the_end": {"broken": {"Y–O": 12}, "made": {"Y–O": 14}}, "lasting_change_in_the_film_eV": 0.57}}, "cell 2": {"search": "7 paths that a learned potential proposed, 736 pulls (28 of them drawing together atoms of the film that had lost a bond) and 25 bands met 204 sites and 78 converged saddles, in 24,955 force calls, of which the last 7,261 gained little or nothing. It had gone on from a lower site that was found after it first ended.", "r²SCAN": {"lowest_site": {"film's_bonds_changed": {"broken": {"Y–O": 20, "Si–O": 1}, "made": {"Y–O": 17, "Si–O": 2}}, "neighbours_Å": "O 2.30, O 2.32, O 2.36, O 2.39, O 2.44, O 2.45, O 2.71", "guest's_Bader_charge_e": 1.63, "cell's_moment_μB": 0, "film's_strain_energy_eV": 1.75, "atoms_within_3.6_Å_of_the_guest_xyz": "O -1.34 -1.83 0.41; O 0.65 -0.50 2.17; O 2.23 -0.52 -0.55; O -0.63 -0.87 -2.14; O -1.02 1.94 -1.07; O 1.39 1.79 -0.92; O -1.35 1.54 1.78; Si 2.61 0.80 -1.37; O -3.23 -0.02 -0.26; O 1.59 -2.66 0.98; Si -2.90 -1.54 0.22; Si 0.36 2.71 -1.85; Y 0.49 1.51 2.96; Y -2.30 0.59 -2.40; Si 1.40 -1.89 2.43"}, "highest_top": {"distance_from_the_lowest_site_Å": 5.7, "film's_bonds_changed_since_then": {"broken": {"Y–O": 27, "Si–O": 4}, "made": {"Y–O": 28, "Si–O": 4}}, "neighbours_Å": "O 2.07, O 2.22, O 2.35, O 2.42, O 2.79, O 3.01", "guest's_Bader_charge_e": 1.58, "cell's_moment_μB": 0, "film's_strain_energy_eV": 3.46, "atoms_within_3.6_Å_of_the_guest_xyz": "O 1.70 -0.97 -0.67; O -0.05 1.92 1.11; O -2.20 0.54 0.61; O -0.47 -2.06 -1.19; O 0.51 1.41 -2.35; Si -1.69 2.09 0.86; O -1.93 0.76 -2.17; Si 1.13 -2.22 -1.76; Y -2.64 -1.11 -1.10; O 2.24 0.02 2.28; Y 2.28 2.04 1.27; O -2.10 -2.37 1.12; O 0.60 -2.12 2.54; O 2.55 2.03 -1.03"}, "hops": [{"top_eV": 2.33, "top_is": "the highest point of a pull or a band, as no saddle converged", "neighbours_at_the_top_Å": "O 2.35, O 2.35, O 2.35, O 2.43, O 2.46, O 2.48, O 2.83, O 2.93", "next_site_eV": 0.36, "neighbours_there_Å": "O 2.34, O 2.38, O 2.39, O 2.43, O 2.47, O 2.54, O 2.67, O 2.96, O 3.00", "guest_moves_Å": 0.3, "film's_largest_move_Å": 2.0}, {"top_eV": 2.26, "neighbours_at_the_top_Å": "O 2.22, O 2.29, O 2.35, O 2.46, O 2.55, O 2.80, O 2.95", "next_site_eV": 1.34, "neighbours_there_Å": "O 2.36, O 2.37, O 2.40, O 2.44, O 2.50, O 2.81, O 2.82, O 2.85", "guest_moves_Å": 1.1, "film's_largest_move_Å": 2.8, "lesser_sites_passed": 7}, {"top_eV": 2.21, "top_is": "the highest point of a pull or a band, as no saddle converged", "neighbours_at_the_top_Å": "O 2.12, O 2.29, O 2.32, O 2.37, O 2.54, O 2.73", "next_site_eV": 1.38, "neighbours_there_Å": "O 2.29, O 2.31, O 2.39, O 2.44, O 2.52, O 2.77, O 2.90", "guest_moves_Å": 0.2, "film's_largest_move_Å": 0.8}, {"top_eV": 3.63, "neighbours_at_the_top_Å": "O 2.07, O 2.22, O 2.35, O 2.42, O 2.79, O 3.01", "next_site_eV": 2.24, "neighbours_there_Å": "O 2.27, O 2.33, O 2.38, O 2.38, O 2.47, O 2.52, O 2.58", "guest_moves_Å": 7.1, "film's_largest_move_Å": 0.8, "lesser_sites_passed": 9}, {"top_eV": 3.21, "neighbours_at_the_top_Å": "O 2.16, O 2.23, O 2.24, O 2.39, O 2.97", "next_site_eV": 2.05, "neighbours_there_Å": "O 2.25, O 2.30, O 2.36, O 2.38, O 2.38, O 2.59, O 2.90", "guest_moves_Å": 5.5, "film's_largest_move_Å": 0.6, "lesser_sites_passed": 3}, {"top_eV": 3.56, "neighbours_at_the_top_Å": "O 2.15, O 2.20, O 2.22, O 2.29, O 2.46, O 2.66", "next_site_eV": 2.15, "neighbours_there_Å": "O 2.25, O 2.31, O 2.32, O 2.36, O 2.72, O 2.84, O 2.87", "guest_moves_Å": 4.2, "film's_largest_move_Å": 2.7, "lesser_sites_passed": 3}], "film's_bonds_changed_at_the_end": {"broken": {"Y–O": 23, "Si–O": 4}, "made": {"Y–O": 27, "Si–O": 4}}, "lasting_change_in_the_film_eV": -0.04}}}, "doubts": ["Some of these results are doubtful; see the notes after them."], "notes_on_the_results": {"doubts": ["The highest top in cell 1 is the highest point of a pull or a band, as no saddle converged, so it's rough.", "In cell 1 the guest leaves the film damaged, so a lower way probably exists, which may be a collective one."]}, "run_times": ["further relaxations at one charge, in r²SCAN at the searches' cutoff, in our DFT code, 2 runs (111 atoms): 54 to 67 s each on one H100.", "a stretch of the search for hops, in r²SCAN at the searches' cutoff, in our DFT code, 8 runs (111 atoms): 336 to 1,609 s each on one H100.", "searches for saddles and their ends with a learned potential, and not DFT, 6 runs (111 atoms): 351 to 714 s each on one shared H100.", "saddles from proposed paths, in r²SCAN at the searches' cutoff, in our DFT code, 3 runs (111 atoms): 110 to 159 s each on one H100.", "relaxations of the film with the guest taken out, in r²SCAN at the searches' cutoff, in our DFT code, 4 runs (110 atoms): 181 to 637 s each on 4 vCPUs (AMD EPYC 9755).", "single points in r²SCAN, with the search for lower states, in our DFT code, 10 runs (110 to 111 atoms): 75 to 571 s each on 8 vCPUs (AMD EPYC 9755).", "single points in r²SCAN, then r²SCAN+rVV10, then PBEsol, with the search for lower states, in our DFT code, 6 runs (111 atoms): 125 to 189 s each on 8 vCPUs (AMD EPYC 9755).", "single points in HSE06, then DD-PBE0, with the search for lower states, in our DFT code, 6 runs (111 atoms): 16 to 25 s each on one H100.", "bands that could complete a lower chain, in r²SCAN at the searches' cutoff, in our DFT code, 2 runs (111 atoms): 29 to 45 s each on one H100."]}